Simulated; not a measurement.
{"formula": "C12H8Cl2N2", "space_group": "P2_1/c", "property": "relaxed structure and formation energy", "method": {"name": "r²SCAN+rVV10", "program": "dft", "known_error": "On molecular and organic crystals with hydrogen in our tests, none with a Hubbard U, it put 14 formation energies 0.1 eV per atom below their measured enthalpies, and made volumes 5% too small, on average. Its competing phases and elements may have used any of our builds. Put on one zero, their energies agreed within 0.13 meV per atom in nine of ten, but about one magnetic run in fifty ended in another state."}, "notes": ["A learned potential took the relaxation's first steps, and DFT finished it. No distortion of lower symmetry was looked for, except any that an order of spins or orbitals brings, so the crystal may be unstable against one.", "The hull is built from a list of measured and predicted phases of these elements, in the same method. Most of those were relaxed by a learned potential and then loosely by DFT, which in a few left the potential's cell as it was.", "The formation energy leaves out zero-point energy, which matters with so much hydrogen.", "The cohesive energy is relative to free atoms, and not to free molecules.", "An organic compound can lie far above the hull and still keep, since its bonds change only over high barriers.", "The groups are judged by their atoms' distances, and leave out bonds to metals.", "A label such as C1 counts that element's sites, in the structure's order.", "The formation energy is relative to graphite, H₂ molecules, N₂ molecules and Cl₂ molecules.", "Our list of phases has no other structure of this formula, so none was compared.", "In a crystal of molecules, the gap in r²SCAN+rVV10 was typically 35 to 45% narrower than by G₀W₀ in our tests."], "structure": {"cell": {"a": 9.725, "b": 4.637, "c": 11.246, "beta": 90.89}, "sites": [["C", "4e", 0.114, 0.1435, 0.3604], ["C", "4e", 0.1287, 0.2368, 0.4785], ["C", "4e", 0.2024, 0.5623, 0.8161], ["C", "4e", 0.2324, 0.1184, 0.5508], ["C", "4e", 0.3066, 0.6725, 0.8893], ["C", "4e", 0.3222, 0.5858, 0.0068], ["H", "4e", 0.0338, 0.2331, 0.3037], ["H", "4e", 0.1917, 0.6346, 0.7247], ["H", "4e", 0.2426, 0.19, 0.6422], ["H", "4e", 0.4034, 0.6757, 0.0623], ["N", "4e", 0.0458, 0.0546, 0.0332], ["Cl", "4e", 0.419, 0.5758, 0.3312]], "relaxed_in": "r²SCAN+rVV10", "before_relaxation": {"source": "a measured one from the Crystallography Open Database", "space_group": "P2_1/c", "cell": {"a": 9.766, "b": 4.672, "c": 11.445, "beta": 91.14}, "sites": [["C", "4e", 0.1137, 0.1472, 0.3614], ["C", "4e", 0.1288, 0.2369, 0.4777], ["C", "4e", 0.2022, 0.5571, 0.8173], ["C", "4e", 0.2313, 0.1193, 0.5488], ["C", "4e", 0.3053, 0.6676, 0.8893], ["C", "4e", 0.3206, 0.5839, 0.0052], ["H", "4e", 0.0432, 0.2258, 0.3128], ["H", "4e", 0.1922, 0.6205, 0.7387], ["H", "4e", 0.2403, 0.1784, 0.628], ["H", "4e", 0.3908, 0.664, 0.0536], ["N", "4e", 0.0452, 0.0528, 0.0335], ["Cl", "4e", 0.4177, 0.5826, 0.332]]}}, "values": {"formation_energy_eV_per_atom": 0.032, "energy_above_hull_meV_per_atom": 385, "cohesive_energy_eV_per_atom": 5.11, "band_gap_eV": 2.21, "gap_is_direct": false, "least_direct_gap_eV": 2.24, "density_g_per_cm3": 1.64, "volume_Å3_per_atom": 10.56, "magnetic_order": "none", "covalent_groups_of_non_metals_per_formula_unit": {"C12H8Cl2N2": 1}, "dimensions_of_bonding": 0, "is_polar": false, "nearest_neighbours_Å": {"C–H": 1.08, "N–N": 1.26, "C–C": 1.38, "C–Cl": 1.73}, "neighbours": {"C1, C3, C4 and C6": "1 H at 1.08 Å and 2 C at 1.38 to 1.40 Å (C–C–C 119 to 121°)", "C2": "2 C at 1.40 Å and 1 N at 1.41 Å", "C5": "2 C at 1.39 Å (122° apart) and 1 Cl at 1.73 Å", "H1, H2, H3 and H4": "1 C at 1.08 Å", "N": "1 N at 1.26 Å and 1 C at 1.41 Å (N–N–C 115°)", "Cl": "1 C at 1.73 Å"}, "lowest_mixture_of_other_formulas": [{"formula": "NH4Cl", "space_group": "P-43m", "share_of_atoms": 0.5, "formation_energy_eV_per_atom": -0.706, "structure_is_from": "the Materials Project"}, {"formula": "C", "share_of_atoms": 0.5}], "energy_above_that_mixture_meV_per_atom": 385}, "measured": ["Measured at 100 K: a = 9.766 Å, b = 4.672 Å, c = 11.445 Å and β = 91.14° (Karanam and Choudhury, Crystal Growth & Design, 2013; COD 4508436). The relaxed volume is 2.9% smaller. In the measured cell, the relaxed fractional coordinates put every atom but H within 0.04 Å of its measured place, and every H within 0.18 Å. A measured place of H is often rough, above all where it was found with X-rays, which hardly see H and put it too near the atom that it is bonded to.", "Measured: volume 10.88 Å³/atom (100 K, diffraction).", "Measured: volume 11.29 Å³/atom (100 K, diffraction)."], "notes_on_the_results": {"notes": ["The strongest bonds, judged by their lengths, form separate C₁₂H₈N₂Cl₂ groups, and the shortest contact between those is H–H at 2.29 Å. Between atoms other than H it is Cl–Cl at 3.36 Å.", "No moments survive from a start with parallel spins.", "The band gap is indirect, from the zone-boundary point k = (0.5, 0, 0) to the zone-boundary point k = (0.5, 0.5, 0). The least direct gap lies at a point near k = (0.48, 0.46, 0.06). Here k is in the reciprocal axes of the conventional cell."]}, "run_times": {"relaxation_and_ground_state": ["The learned potential PET-MAD, first guess at the structure, which DFT may not use (48 atoms): 21 s on 4 vCPUs (Intel Xeon).", "r²SCAN+rVV10 single point (48 atoms, 16 k-points, spin-polarised): 12 s on 16 vCPUs (Intel Xeon).", "r²SCAN+rVV10 relaxation, 2 runs (48 atoms): 20 s (84 k-points, 2 steps) and 37 s (16 k-points, 13 steps) on 16 vCPUs (Intel Xeon).", "r²SCAN+rVV10 single point with band energies, 3 runs (48 atoms, 20 k-points): from 4 s (bands at 15 k-points) to 14 s (bands at 38 k-points) on 16 vCPUs, summing to 26 s.", "Together these used 27 vCPU-minutes."]}}